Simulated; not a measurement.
{"material": "amorphous Al₇₈La₁₂Sr₁₀ oxide", "nominal_atomic_percent": {"Al": 31.84, "La": 4.9, "O": 59.18, "Sr": 4.08}, "how_its_cells_were_made": "The learned potential PET-MAD-S 1.6 cooled 6 melts of about 100 atoms (starting temperature 3400 to 3800 K) at 74 to 83 K/ps, with its pressure corrected to DFT's, to 45% of their starting temperature, and then to 300 K in a few ps. VASP, in r²SCAN+rVV10 without spin, then relaxed each glass's atoms and volume at 0 K. Springs kept the hot anions from pairing. So fast a quench leaves more disorder than a real glass has, and the composition may really crystallise or unmix.", "cell": "Number 4 of 6. One cell's values scatter about the glass's.", "atoms_in_the_cell": {"Al": 33, "La": 5, "O": 61, "Sr": 4}, "structure": {"method": "A learned potential's quench, last relaxed in r²SCAN+rVV10 by our DFT code.", "cubic_cell_side_angstrom": 10.889, "positions_angstrom": {"Al": [[0.78, 0.11, 0.11], [0.49, 3.1, 0.95], [7.26, 5.62, 5.21], [0.66, 7.06, 8.18], [8.16, 5.17, 10.74], [8.4, 2.1, 0.79], [0.41, 1.12, 3.1], [5.24, 0.94, 1.95], [3.39, 1.88, 3.77], [4.07, 5.22, 4.49], [10.51, 9.55, 6.92], [0.19, 1.32, 8.21], [2.36, 2.8, 6.01], [4.87, 4.09, 8.37], [4.85, 9.57, 7.38], [2.44, 5.28, 7.08], [10.81, 9.16, 3.87], [5.7, 3.4, 0.25], [8.93, 9.89, 10.69], [8.66, 0.16, 4.85], [2.97, 7.0, 2.51], [4.96, 6.54, 7.27], [2.59, 0.12, 6.69], [1.6, 4.14, 3.54], [5.52, 6.12, 1.9], [8.43, 7.23, 2.37], [2.6, 10.03, 2.34], [1.15, 8.4, 0.24], [2.26, 8.36, 5.86], [10.57, 4.2, 8.96], [7.36, 10.39, 2.24], [9.12, 4.51, 2.68], [6.33, 3.47, 3.32]], "La": [[2.5, 5.49, 10.54], [7.78, 6.95, 8.17], [10.63, 6.35, 4.99], [9.68, 3.06, 5.59], [7.64, 0.76, 8.38]], "O": [[5.26, 2.04, 3.43], [1.38, 9.71, 6.7], [3.38, 3.52, 7.31], [1.7, 6.99, 6.77], [0.58, 1.35, 1.34], [2.3, 5.78, 3.69], [5.26, 8.06, 8.19], [8.31, 6.02, 3.79], [5.66, 10.13, 1.86], [9.27, 5.27, 9.39], [7.3, 1.24, 1.85], [9.84, 9.75, 5.29], [9.98, 0.01, 7.86], [0.73, 3.67, 10.24], [8.31, 9.28, 1.31], [6.06, 5.23, 7.76], [0.98, 10.34, 3.11], [3.82, 5.99, 6.0], [8.89, 5.74, 1.38], [10.15, 7.9, 7.49], [1.16, 0.94, 9.58], [3.44, 0.67, 2.5], [1.78, 3.9, 1.78], [5.82, 4.34, 1.82], [4.45, 4.04, 10.12], [9.79, 1.14, 3.91], [4.65, 6.4, 3.38], [1.37, 7.59, 9.63], [8.7, 5.13, 6.19], [6.47, 7.01, 5.98], [5.89, 4.48, 4.72], [3.61, 5.77, 8.42], [3.34, 8.66, 3.0], [5.74, 2.47, 8.34], [8.14, 1.37, 6.02], [1.57, 7.18, 1.37], [5.06, 1.8, 0.48], [1.32, 4.26, 5.82], [8.95, 0.81, 10.6], [7.84, 9.38, 9.42], [6.24, 10.51, 6.97], [1.13, 8.16, 4.58], [6.7, 7.37, 2.08], [1.41, 1.53, 6.93], [10.09, 2.77, 8.05], [8.03, 3.42, 3.56], [7.46, 10.21, 3.95], [9.85, 7.96, 3.12], [6.97, 6.34, 10.3], [7.47, 3.45, 10.85], [9.66, 3.21, 1.42], [3.36, 3.58, 4.39], [2.13, 9.9, 0.62], [10.64, 4.44, 3.63], [1.49, 2.23, 3.91], [4.12, 6.63, 0.97], [3.36, 1.21, 5.45], [3.81, 9.16, 5.95], [3.7, 10.76, 8.02], [0.86, 5.29, 8.23], [10.66, 9.53, 10.85]], "Sr": [[3.51, 1.68, 9.52], [5.54, 8.61, 4.17], [5.83, 8.43, 10.81], [5.67, 1.89, 6.03]]}}, "density": {"method": "The volume that VASP's r²SCAN+rVV10 gave after the learned potential's quench.", "known_error": "It was 4% from the measured density (root mean square) in 45 oxide glasses and dense films.", "g_per_cm3": 3.74}, "thermal_conductivity": {"method": "Calculated by the harmonic theory of Allen and Feldman, in r²SCAN+rVV10 without spin, by our plane-wave PAW DFT code. That relaxed the cell's atoms again at its volume, to 0.003 eV/Å, and found its force constants by perturbation theory, at 500 eV and Γ. They were interpolated to 4×4×4 wavevectors, with the long-ranged forces of the Born charges. A mode's diffusivity sums its couplings to the others by the heat flux, and we gave that sum's delta function a Gaussian's standard deviation of 1.3 meV, which is four spacings of the lower half of the modes. The modes have Bose–Einstein statistics, and the structure is frozen at every temperature. Anharmonicity, the long free paths of sound waves, any electrons' heat and a film's interfaces are left out.", "known_error": "It usually reads low, and it failed its check on films. For about 55 bulk oxide glasses at room temperature, it gave a median 0.8 of the measured value, and 0.65 to 1.1 for eight in ten. About a quarter of those were measured as diffusivities, which we multiplied by our own heat capacities. For 19 oxide and nitride films the median was 0.8 too, but that range was 0.5 to 1.6, and it predicted the changes between one laboratory's films no better than assuming none. In–Zn and In–Ga–Zn oxides read 0.45 to 0.75, and no oxide of Hf or Zr could be checked. Other temperatures are nearly unchecked, and the cold values can be much lower still, as Si₃N₄'s was at 100 K.", "at_300_k_w_per_m_k": 1.03, "along_x_y_and_z_at_300_k_w_per_m_k": [0.963, 1.17, 0.951], "by_temperature_w_per_m_k": {"100 K": 0.445, "150 K": 0.666, "200 K": 0.828, "250 K": 0.944, "300 K": 1.03, "400 K": 1.14, "500 K": 1.2, "600 K": 1.24}}, "dielectric_response": {"method": "Perturbation theory in r²SCAN+rVV10 by our DFT code, on a shifted 2×2×2 mesh, with the ions' part from the harmonic modes at Γ. One soft mode can dominate that part in a cell.", "known_error": "These weren't themselves checked against measurements. In 356 oxide cells both constants were a median 2% above those of a method in VASP, whose static constant erred by about 25% against measured oxides. That one was 1.6 to 1.8 times too high for five of nine films with much La or Zr, and only 0.4 to 0.6 of the four highest measured constants, those of Nb₂O₅, SrTa₂O₆, LaLuO₃ and a bismuth borate.", "electronic_dielectric_constant": 2.98, "static_dielectric_constant": 10.7, "mean_born_charges_e": {"Al": 2.68, "La": 3.84, "O": -1.93, "Sr": 2.46}}, "run_times": ["r²SCAN+rVV10 relaxation, perturbation theory with a field and Allen–Feldman sums in our DFT code (103 atoms): 451 s on 16 vCPUs (AMD EPYC)."]}